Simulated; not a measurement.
{"formula": "Ba2B10O17", "space_group": "P-1", "property": "relaxed structure and ground state", "method": {"name": "vdW-DF2", "program": "VASP 6.6.1", "in_general": "The crystal is relaxed with density functional theory in VASP, a plane-wave PAW code, using vdW-DF2, a nonlocal van der Waals functional, with spin. DFT starts from a learned potential's guess (PET-MAD or PET-OMat) where that lies near the starting structure, and from the starting structure too where the guess goes far. A few collinear magnetic orders are tried wherever a moment survives, and the relaxation keeps the starting symmetry unless such an order lowers it. All this is at 0 K, for perfectly ordered crystals, without zero-point energy, spin–orbit coupling or a Hubbard U. VASP gives the energies, forces and stresses, and our own optimiser moves the atoms and the cell, with the stress corrected for the finite cutoff."}, "values": {"volume_Å3_per_atom": 11.32, "density_g_per_cm3": 3.31, "formation_energy_eV_per_atom": -2.792, "band_gap_eV": 5.52, "least_direct_gap_eV": 5.61, "magnetic_order": "none"}, "structure": {"cell": {"a": 6.831, "b": 10.105, "c": 10.275, "alpha": 76.18, "beta": 82.65, "gamma": 72.69}, "sites": [["Ba", "2i", 0.2285, 0.479, 0.2087], ["Ba", "2i", 0.2475, 0.0205, 0.278], ["B", "2i", 0.0166, 0.7671, 0.4756], ["B", "2i", 0.1373, 0.2518, 0.9807], ["B", "2i", 0.2147, 0.7068, 0.8827], ["B", "2i", 0.2412, 0.5033, 0.5322], ["B", "2i", 0.2438, 0.1083, 0.6974], ["B", "2i", 0.2669, 0.9932, 0.9515], ["B", "2i", 0.2735, 0.7995, 0.6294], ["B", "2i", 0.305, 0.3888, 0.7834], ["B", "2i", 0.3569, 0.2433, 0.4773], ["B", "2i", 0.4995, 0.7317, 0.0097], ["O", "2i", 0.0481, 0.1371, 0.6603], ["O", "2i", 0.0684, 0.6642, 0.9737], ["O", "2i", 0.1348, 0.1004, 0.0071], ["O", "2i", 0.1268, 0.6232, 0.4509], ["O", "2i", 0.16, 0.3166, 0.8344], ["O", "2i", 0.1578, 0.7766, 0.7529], ["O", "2i", 0.1658, 0.2318, 0.4301], ["O", "2i", 0.1672, 0.8304, 0.5159], ["O", "2i", 0.2567, 0.4962, 0.668], ["O", "2i", 0.2985, 0.2622, 0.0554], ["O", "2i", 0.3177, 0.0106, 0.8144], ["O", "2i", 0.3602, 0.8692, 0.0372], ["O", "2i", 0.3456, 0.3944, 0.4701], ["O", "2i", 0.3949, 0.1572, 0.6146], ["O", "2i", 0.4119, 0.6714, 0.92], ["O", "2i", 0.4738, 0.8026, 0.6246], ["O", "2i", 0.4748, 0.3695, 0.8512]], "relaxed_in": "vdW-DF2", "starting_structure": "a measured one from the Crystallography Open Database", "before_relaxation": {"space_group": "P-1", "cell": {"a": 6.713, "b": 9.87, "c": 10, "alpha": 76.86, "beta": 83.2, "gamma": 73.33}, "sites": [["Ba", "2i", 0.2269, 0.4766, 0.2026], ["Ba", "2i", 0.2517, 0.0198, 0.2783], ["B", "2i", 0.0182, 0.7677, 0.4733], ["B", "2i", 0.1418, 0.2532, 0.9828], ["B", "2i", 0.2059, 0.7041, 0.8825], ["B", "2i", 0.2378, 0.5043, 0.5288], ["B", "2i", 0.2439, 0.1106, 0.6989], ["B", "2i", 0.2587, 0.995, 0.9553], ["B", "2i", 0.2772, 0.8027, 0.6299], ["B", "2i", 0.3035, 0.3872, 0.7813], ["B", "2i", 0.3543, 0.2433, 0.4757], ["B", "2i", 0.487, 0.7331, 0.0173], ["O", "2i", 0.0475, 0.135, 0.6623], ["O", "2i", 0.0517, 0.6559, 0.9628], ["O", "2i", 0.123, 0.1037, 0.0101], ["O", "2i", 0.1233, 0.6236, 0.4456], ["O", "2i", 0.1565, 0.3162, 0.8349], ["O", "2i", 0.157, 0.7825, 0.7529], ["O", "2i", 0.1627, 0.2303, 0.429], ["O", "2i", 0.1735, 0.8308, 0.5133], ["O", "2i", 0.248, 0.4976, 0.6664], ["O", "2i", 0.3154, 0.2558, 0.0539], ["O", "2i", 0.3202, 0.0135, 0.8183], ["O", "2i", 0.3457, 0.8702, 0.0435], ["O", "2i", 0.3471, 0.3961, 0.4653], ["O", "2i", 0.3942, 0.1611, 0.6153], ["O", "2i", 0.3974, 0.6653, 0.9311], ["O", "2i", 0.4782, 0.8061, 0.6269], ["O", "2i", 0.4793, 0.3664, 0.8446]]}}, "measured": ["Measured at an unlisted temperature: a = 6.713 Å, b = 9.870 Å, c = 10.000 Å, α = 76.86°, β = 83.20° and γ = 73.33° (Liu et al., Dalton Transactions, 2014; COD 7031260). The relaxed volume is 6.3% larger. In the measured cell, the relaxed fractional coordinates put every atom within 0.21 Å of its measured place."], "notes_on_the_results": {"notes": ["Relaxed Ba₂B₁₀O₁₇: space group P-1, 58 atoms in the primitive cell, 11.32 Å³ per atom, 3.31 g/cm³", "Neighbours: Ba1 has 11 O at 2.76 to 3.45 Å [1 more O at 3.71 Å]. Ba2 has 10 O at 2.75 to 3.34 Å [1 more O at 3.50 Å]. B1, B2, B9 and B10 have 4 O at 1.46 to 1.54 Å. B3, B4, B5, B6, B7 and B8 have 3 O at 1.36 to 1.42 Å. O1 and O17 have 2 B (1 at 1.36 to 1.37 and 1 at 1.53 to 1.54 Å) (119 to 120° apart) and 1 Ba at 2.81 to 2.85 Å. O2, O3, O4, O5, O6, O8, O11, O12 and O15 have 2 B at 1.37 to 1.51 Å (122 to 137° apart) and 1 Ba at 2.80 to 3.11 Å. O7 and O10 have 2 B at 1.46 to 1.49 Å (119 to 121° apart) and 2 Ba at 2.82 to 3.05 Å. O9 has 2 B at 1.40 Å (136° apart) and 1 Ba at 3.35 Å. O13 and O14 have 2 B at 1.37 to 1.49 Å (122 to 139° apart) and 1 Ba at 2.75 to 2.76 Å. O16 has 2 B at 1.37 and 1.50 Å (127° apart) and 2 Ba at 3.21 and 3.34 Å. The shortest Ba–B distance is 3.21 Å.", "Formation energy: −2.792 eV per atom, from bcc Ba (space group Im-3m), α-rhombohedral B (space group R-3m) and O₂ molecules.", "Magnetism: no moments survive from a start with parallel spins.", "Band gap (vdW-DF2): 5.52 eV, indirect, from the zone-boundary point k = (0.5, 0, 0) to Γ. The least direct gap is 5.61 eV, at Γ. Here k is in the reciprocal axes of the conventional cell."]}, "run_times": {"this_calculation": ["The learned potential PET-MAD, first guess at the structure, which DFT may not use (58 atoms): 33 s on 4 vCPUs (AMD EPYC).", "VASP, vdW-DF2 single point, 2 runs (58 atoms): 5.9 min (12 k-points, spin-polarised, light settings) and 8.8 min (40 k-points) on 32 vCPUs.", "The learned potential PET-OMat, finite-difference Hessian to precondition DFT's relaxation (58 atoms): 29 s on 4 vCPUs (Intel Xeon).", "VASP, vdW-DF2 relaxation (58 atoms, 12 k-points, 10 steps): 32 min on 32 vCPUs (AMD EPYC).", "VASP, vdW-DF2 single point with band energies (58 atoms, 18 k-points, bands at 139 k-points): 26 min on 32 vCPUs (Intel Xeon).", "Together these used 39 vCPU-hours."]}}